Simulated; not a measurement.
{"formula": "C18H22CuN4O6", "space_group": "P-1", "property": "relaxed structure and formation energy", "method": {"name": "r²SCAN+rVV10", "program": "dft", "known_error": "On molecular and organic crystals with hydrogen in our tests, none with a Hubbard U, it put 14 formation energies 0.1 eV per atom below their measured enthalpies, and made volumes 5% too small, on average. Its competing phases and elements may have used any of our builds. Put on one zero, their energies agreed within 0.13 meV per atom in nine of ten, but about one magnetic run in fifty ended in another state."}, "notes": ["A learned potential took the relaxation's first steps, and DFT finished it. No distortion of lower symmetry was looked for, except any that an order of spins or orbitals brings, so the crystal may be unstable against one.", "The hull is built from a list of measured and predicted phases of these elements, in the same method. Most of those were relaxed by a learned potential and then loosely by DFT, which in a few left the potential's cell as it was.", "In our tests the cohesive energies of 22 transition metals missed by 0.4 eV per atom on average, and a compound carries its elements' errors in proportion.", "The formation energy leaves out zero-point energy, which matters with so much hydrogen, and in our tests those of compounds rich in N–H bonds lay 0.06 to 0.19 eV per atom below their measured enthalpies.", "The cohesive energy is relative to free atoms, and not to free molecules.", "An organic compound can lie far above the hull and still keep, since its bonds change only over high barriers.", "The groups are judged by their atoms' distances, and leave out bonds to metals.", "A label such as N1 counts that element's sites, in the structure's order.", "The formation energy is relative to N₂ molecules, H₂ molecules, fcc Cu, graphite and O₂ molecules.", "Our list of phases has no other structure of this formula, so none was compared.", "r²SCAN binds monovalent Cu in oxides too weakly against divalent Cu and the metal, by about 0.1 eV for each Cu atom in our test against measurement. So it makes Cu₂O unstable against CuO and Cu, though the real one is stable.", "Without a U, the gap in r²SCAN+rVV10 of a compound with moments on an open d shell can be several times too narrow.", "r²SCAN+rVV10 can choose the wrong magnetic order, or give one to a crystal that really has none."], "caution": "Some of these results are doubtful; see the notes after them.", "structure": {"cell": {"a": 7.118, "b": 8.381, "c": 8.549, "alpha": 75.06, "beta": 71.28, "gamma": 81.17}, "sites": [["N", "2i", 0.1364, 0.207, 0.9556], ["N", "2i", 0.3734, 0.6605, 0.8628], ["H", "2i", -0.0128, 0.6946, 0.5095], ["H", "2i", 0.0406, 0.2203, 0.2067], ["H", "2i", 0.088, 0.8703, 0.5187], ["H", "2i", 0.1845, 0.4866, 0.1581], ["H", "2i", 0.2502, 0.6951, 0.4642], ["H", "2i", 0.2485, 0.2203, 0.6975], ["H", "2i", 0.3099, 0.0664, 0.3304], ["H", "2i", 0.3306, 0.7117, 0.967], ["H", "2i", 0.4045, 0.478, 0.6289], ["H", "2i", 0.4524, 1.0103, 0.6517], ["H", "2i", 0.4853, 0.9359, 0.8567], ["Cu", "1a", 0, 0, 0], ["C", "2i", 0.1148, 0.7705, 0.4518], ["C", "2i", 0.1225, 0.282, 0.0809], ["C", "2i", 0.1274, 0.8388, 0.2677], ["C", "2i", 0.2033, 0.4295, 0.0532], ["C", "2i", 0.2379, 0.2805, 0.7978], ["C", "2i", 0.3057, 0.5074, 0.8878], ["C", "2i", 0.3251, 0.4273, 0.7584], ["C", "2i", 0.468, 0.0831, 0.2722], ["C", "2i", 0.4951, 0.749, 0.7169], ["O", "2i", 0.0072, 0.0466, 0.7622], ["O", "2i", 0.2585, 0.7822, 0.1552], ["O", "2i", 0.4318, 0.3021, 0.4134]], "relaxed_in": "r²SCAN+rVV10", "before_relaxation": {"source": "a measured one from the Crystallography Open Database", "space_group": "P-1", "cell": {"a": 7.668, "b": 8.538, "c": 8.605, "alpha": 73.39, "beta": 71.2, "gamma": 83.19}, "sites": [["N", "2i", 0.1354, 0.2039, 0.9572], ["N", "2i", 0.3759, 0.6504, 0.87], ["H", "2i", 0.0027, 0.6886, 0.5021], ["H", "2i", 0.037, 0.2314, 0.1897], ["H", "2i", 0.0954, 0.8428, 0.5016], ["H", "2i", 0.1692, 0.471, 0.145], ["H", "2i", 0.2179, 0.6939, 0.4509], ["H", "2i", 0.2661, 0.2298, 0.7139], ["H", "2i", 0.3405, 0.0736, 0.31], ["H", "2i", 0.3437, 0.6891, 0.9574], ["H", "2i", 0.4097, 0.4662, 0.6569], ["H", "2i", 0.4641, 0.9921, 0.6755], ["H", "2i", 0.49, 0.909, 0.8546], ["Cu", "1a", 0, 0, 0], ["C", "2i", 0.107, 0.7577, 0.4459], ["C", "2i", 0.1116, 0.28, 0.0809], ["C", "2i", 0.1148, 0.8328, 0.2624], ["C", "2i", 0.1908, 0.4238, 0.0553], ["C", "2i", 0.2468, 0.2788, 0.8019], ["C", "2i", 0.3047, 0.5002, 0.8931], ["C", "2i", 0.3328, 0.4217, 0.7659], ["C", "2i", 0.4703, 0.0923, 0.2628], ["C", "2i", 0.4914, 0.744, 0.7237], ["O", "2i", 0.0089, 0.0581, 0.7612], ["O", "2i", 0.2311, 0.7891, 0.1462], ["O", "2i", 0.4433, 0.2987, 0.4048]]}}, "values": {"formation_energy_eV_per_atom": -0.321, "energy_above_hull_meV_per_atom": 163, "cohesive_energy_eV_per_atom": 4.84, "band_gap_eV": 1.8, "gap_is_direct": false, "least_direct_gap_eV": 2.45, "density_g_per_cm3": 1.62, "volume_Å3_per_atom": 9.12, "magnetic_order": "ferromagnetic", "kind_of_order_is_decided_in_this_method": false, "net_moment_μB_per_formula_unit": 1.0, "covalent_groups_of_non_metals_per_formula_unit": {"C7H8N2O": 2, "C2H3O2": 2}, "dimensions_of_bonding": 0, "is_polar": false, "nearest_neighbours_Å": {"N–H": 1.03, "H–C": 1.07, "C–O": 1.22, "N–C": 1.34, "Cu–O": 1.95}, "neighbours": {"N1": "2 C at 1.34 and 1.35 Å (117° apart) and 1 Cu at 2.01 Å", "N2": "1 H at 1.03 Å and 2 C at 1.37 and 1.38 Å (C–N–C 128°)", "H1, H2, H3, H4, H5, H6, H7, H9, H10 and H11": "1 C at 1.07 to 1.10 Å", "H8": "1 N at 1.03 Å, facing 1 O at 1.75 Å (N–H···O 175°)", "Cu": "2 O at 1.95 Å and 2 N at 2.01 Å [CuO₂N₂ square]", "C1 and C8": "3 H at 1.09 to 1.10 Å and 1 C at 1.50 to 1.51 Å", "C2 and C5": "1 H at 1.08 Å, 1 N at 1.34 to 1.35 Å and 1 C at 1.38 Å (N–C–C 123 to 124°)", "C3": "2 O at 1.24 and 1.29 Å (124° apart) and 1 C at 1.51 Å", "C4 and C7": "1 H at 1.07 to 1.08 Å and 2 C at 1.38 to 1.40 Å (C–C–C 119 to 120°)", "C6": "1 N at 1.38 Å and 2 C at 1.40 Å", "C9": "1 O at 1.22 Å, 1 N at 1.37 Å and 1 C at 1.50 Å", "O1": "1 C at 1.29 Å and 1 Cu at 1.95 Å (C–O–Cu 111°)", "O2 and O3": "1 C at 1.22 to 1.24 Å"}, "lowest_mixture_of_other_formulas": [{"formula": "NH3·H2O", "space_group": "Pbca", "share_of_atoms": 0.412, "formation_energy_eV_per_atom": -0.675}, {"formula": "C", "share_of_atoms": 0.343}, {"formula": "(NH4)2CO3·H2O", "space_group": "Pnma", "share_of_atoms": 0.167, "formation_energy_eV_per_atom": -0.855, "structure_is_from": "OQMD"}, {"formula": "H2O", "space_group": "R-3", "share_of_atoms": 0.059, "formation_energy_eV_per_atom": -1.067, "structure_is_from": "the Materials Project"}, {"formula": "Cu", "share_of_atoms": 0.02}], "energy_above_that_mixture_meV_per_atom": 163}, "measured": ["Measured at an unlisted temperature: a = 7.668 Å, b = 8.538 Å, c = 8.605 Å, α = 73.39°, β = 71.20° and γ = 83.19° (Mukherjee and Biradha, Crystal Growth & Design, 2011; COD 4501393). The relaxed volume is 8.9% smaller. In the measured cell, the relaxed fractional coordinates put every atom but H within 0.25 Å of its measured place, and every H within 0.31 Å. A measured place of H is often rough, above all where it was found with X-rays, which hardly see H and put it too near the atom that it is bonded to. One C atom's nearest O in the measured crystal lies at 1.20 Å, and in the relaxed one those two lie 1.22 Å apart. Either the calculation or the measurement may be at fault, since published coordinates are often much less sure than the cell."], "notes_on_the_results": {"notes": ["Its volume ends 9% smaller and its cell's a ends 7% shorter than in the measured structure from which it began. The calculation leaves out thermal and zero-point expansion.", "The strongest bonds, judged by their lengths, form separate CuC₁₈O₆N₄H₂₂ groups, and the shortest contact between those is H–O at 1.75 Å. Between atoms other than H it is N–O at 2.78 Å.", "Without a learned potential's first steps, DFT ends in a similar structure, which isn't clearly lower.", "The magnetic order is undecided, since the lowest states are too close to rank with confidence. The spins lie 7.1 Å or more apart and hardly couple, so they would be paramagnetic at all but the lowest temperatures.", "The band gap runs from the top of the valence bands at a point near k = (0.23, 0.18, 0.05) in the majority spin to the bottom of the conduction bands at the zone-boundary point k = (0.5, 0, 0.5) in the other. The least direct gap within one spin lies at the zone-boundary point k = (0.5, 0.5, 0). Here k is in the reciprocal axes of the conventional cell."]}, "run_times": {"relaxation_and_ground_state": ["The learned potential PET-MAD, first guess at the structure, which DFT may not use (51 atoms): 40 s on 4 vCPUs (AMD EPYC).", "r²SCAN+rVV10 single point, 38 runs: from 5 s (51 atoms, 12 k-points, light settings) to 81 s (102 atoms, 24 k-points, spin-polarised, light settings) on 16 vCPUs, summing to 9.4 min.", "r²SCAN+rVV10 relaxation, 12 runs (spin-polarised): from 8 s (51 atoms, 12 k-points, 2 steps) to 99 s (102 atoms, 12 k-points, 20 steps) on 16 vCPUs (AMD EPYC), summing to 7.6 min.", "r²SCAN+rVV10 single point with band energies, 2 runs (51 atoms, 96 k-points, spin-polarised): 37 s (bands at 96 k-points) and 55 s (bands at 67 k-points) on 16 vCPUs (AMD EPYC).", "Together these used 5.0 vCPU-hours."]}}